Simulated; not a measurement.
{"formula": "Ca2Ir5Si4", "space_group": "Fmmm", "property": "optical response and colour of a metal", "method": {"name": "r²SCAN", "program": "dft", "known_error": "In our tests on 21 metals, its reflectance near 633 nm missed the measured one by 4 percentage points in the median, but by 19 to 28 in copper, TiN and AuAl₂, and in an earlier test by 38 in VN."}, "notes": ["The spectrum is that of independent particles, without local fields or spin–orbit coupling. The free electrons' damping isn't calculated, but taken as 0.1 eV. The transitions between bands are smeared by 0.1 eV, and their lifetimes, which would smooth peaks and dips, are left out.", "A reflectance is a flat surface's at normal incidence, and the colour is that of its mirror reflection in daylight. They and ε are means over polarisations. The film is free-standing and has that mean ε, and the sunlight is AM1.5G. The sphere is far smaller than the wavelength, and a value for a range is a mean over photon energy.", "The lowest plasmon is taken as the first energy at which ε₁ rises through zero with an ε₂ under 2, or under 5 if that zero is sharp. The strongest peak of energy loss can lie far higher. Over 8 eV ε₁ often grazes zero, so the plasmon can be many eV wide, and another zero could have counted. Its energy hasn't been tested against measurement."], "values": {"unscreened_plasma_energy_of_free_electrons_eV": 4.04, "least_unscreened_plasma_energy_over_polarisations_eV": 1.99, "polarisation_of_plasmon_and_onset": "along c", "lowest_plasmon_eV": 19.26, "interband_onset_eV": null, "reflectance_percent": {"450 nm": 46, "550 nm": 50, "633 nm": 56, "650 nm": 56}, "permittivity_at_633_nm": {"ε1": -1.7, "ε2": 14}, "interband_ε2": {"0.5 eV": 63, "0.75 eV": 30, "1 eV": 22, "1.25 eV": 22, "1.5 eV": 16, "2 eV": 13, "3 eV": 9.7, "5 eV": 6.8}, "plasmonic_quality_−ε1/ε2_at_633_nm": 0.12, "colour_CIELAB": {"L*": 76, "a*": 3, "b*": 5, "C*": 6}, "sunlight_absorbed_by_an_opaque_piece_percent": 45, "daylight_through_a_10_nm_film_percent": 36, "width_of_hyperbolic_range_eV": 0.1, "absorption_of_a_small_sphere_in_water_um2_per_um3": {"400 to 700 nm": 19, "700 to 1350 nm": 5.0}, "mean_interband_ε2_from_800_to_2500_nm": 27}, "structure": {"cell": {"a": 5.624, "b": 9.756, "c": 13.852}, "sites": [["Ca", "8i", 0, 0, 0.3762], ["Ir", "4a", 0, 0, 0], ["Ir", "8e", 0.25, 0.25, 0], ["Ir", "8f", 0.25, 0.25, 0.25], ["Si", "16m", 0, 0.1601, 0.1291]], "relaxed_in": "r²SCAN", "starting_structure": "a calculated one from the Alexandria database"}, "ground_state": {"method": "r²SCAN", "program": "dft", "energy_above_hull_meV_per_atom": 96, "magnetic_order": "none"}, "notes_on_the_results": {"notes": ["The free electrons' plasma energy is 4.04 eV (3.2 along a, 2.0 along b and 5.9 along c). The plasmon is given for light polarised along c, where the crystal conducts best. That polarisation's ε₁ first rises through zero at 3.42 eV, but with an ε₂ of 5.7 that is too damped to count as a plasmon. The lowest zero that is sharp, or has little loss, is the plasmon at 19.26 eV.", "For light polarised along c, the ε₂ of the transitions between bands is already over 1 at 0.3 eV, the lowest energy that is looked at, so no onset is given. A clear window, in which it stays under 1 just above the plasmon, is looked for only where the plasmon lies under 5 eV.", "At 633 nm, by axis, ε is 3.5 + 14i along a, 6.6 + 17i along b and −15 + 11i along c. Depending on the polarisation, it reflects 45% along a, 46% along b and 77% along c, a contrast of 32 points.", "The absorption of a small sphere of it in water has no strong, clear peak between 0.5 and 5 eV, but rises to 47 μm² per μm³ by 5 eV. The sphere's plasmon needs ε₁ near −3.5 and a small ε₂.", "From 0.91 eV to 1.01 eV the crystal is hyperbolic: ε₁ is negative for one polarisation and positive for another, and in both larger in size than ε₂. The loss matters least at 0.96 eV, where ε is 1.5 + 22i along a, 15 + 15i along b and −59 + 36i along c. Its lower end is set by the positive ε₁, and just beyond it ε is 14 + 15i along b. Its upper end is set by the positive ε₁, and just beyond it ε is 16 + 16i along b."]}, "run_times": {"this_property": ["r²SCAN single point with independent-particle optics (11 atoms, 384 k-points, 192-point k-mesh for the optics, 155 bands, k·p interpolation between the k-points): 5.2 min on 4 vCPUs (Intel Xeon)."]}}